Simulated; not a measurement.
{"material": "amorphous SiO₂/largely crystalline HfO₂ with an oxide layer of 50% Tm and 50% Zr", "family": "dipole layers between amorphous silica and largely crystalline hafnia", "design": {"dopant": "Tm", "codopant": "Zr", "share": 50}, "added_cations_1e14_per_cm2": {"Tm": 3.63, "Zr": 3.63}, "method": "Learned potentials made this structure. NEP89 quenched the two films, and PET-MAD relaxed them, and then, with every mass set to 25 u, melted the middle of the stack at 5000 K, held it at 3200 K for 4.5 ps, cooled it to 1400 K in 9 ps and then to 100 K, and relaxed it. r²SCAN in our DFT code at 500 eV (PAW, Γ point, dipole correction) then relaxed it for up to 12 steps, towards 0.12 eV/Å. Atoms tagged 0 stayed where the potentials put them, and those tagged 2 moved as one body. The undoped stacks' and crystalline oxides' values were calculated beforehand in our DFT code, with the same PAW files. A threshold shift is the vacuum step of a blank, which is the same stack with a layer of HfO₂, less this stack's. The learned potential is poor for open 4f shells, so it melted Lu in place of Tm, and only the DFT relaxation tells the two apart. There Tm is trivalent, with its 4f electrons held in the core, so their levels are left out of the gap.", "check_against_measurements": "This method missed its check: for six elements, differences between mean shifts were 0.32 V off, where 0.25 was allowed and predicting no change gives 0.44. That supports a large change's direction, and not its size. The other quantities are unchecked. No measured shift was compared for Tm. No measured shift was compared for Zr.", "limits": "There is no silicon channel, gate metal or fixed charge, and the layer was put at the interface by hand. The potentials have no explicit long-range electrostatics. PET-MAD's energies favour large dipoles more than r²SCAN's do, so it probably exaggerates differences between layers. The slab's free faces can set its gap. The melt's height is fixed by an assumed volume for each oxide, which the added thickness mostly repeats.", "note": "This is one small glass. Its step scatters from glass to glass by 0.6 to 1.2 V, depending on the layer, so only the mean of many is a prediction. A state's shares are as our DFT code divides it among the atoms, and another division would give other shares.", "caution": "Some of these results are doubtful; see the notes after them.", "zero_of_the_shifts": "The blank only adds HfO₂ to HfO₂, which should shift nothing, yet its vacuum step lies 0.26 ± 0.05 V from that of the stack with no layer, for an unknown cause. So the zero of these shifts is unsure by about that much, and those from the blank were mostly more negative than the measured ones. This layer's mean shift is negative from the blank and positive from the stack with no layer, so the calculation doesn't show which way it moves a threshold.", "threshold_shift_of_all_cells_V": {"mean": -0.135, "standard_error": 0.071, "cells": 128, "mean_from_the_stack_with_no_layer": 0.13}, "r2SCAN": {"vacuum_step_hafnia_less_silica_eV": -0.701, "slab_gap_eV": 4.111, "highest_filled_state_shares": {"O": 0.95, "Si": 0.0, "Hf": 0.05, "Tm": 0.0, "Zr": 0.0}, "lowest_empty_state_shares": {"O": 0.35, "Si": 0.0, "Hf": 0.27, "Tm": 0.01, "Zr": 0.38}, "threshold_shift_V": -0.265, "largest_force_left_eV_per_angstrom": 0.114, "dopants": {"Tm": {"effective_coordination_number": 5.31, "oxygen_bond_angstrom": 2.195, "share_of_its_oxygens_on_Si": 0.38, "share_of_its_oxygens_on_Hf": 0.57}, "Zr": {"effective_coordination_number": 5.1, "oxygen_bond_angstrom": 2.079, "share_of_its_oxygens_on_Si": 0.4, "share_of_its_oxygens_on_Hf": 0.45}}, "Si_O_Si_bridges": 42, "oxygens_on_one_Si": 12, "O_O_bonds": 0}, "HSE06_on_that_structure": {"vacuum_step_hafnia_less_silica_eV": -0.782, "slab_gap_eV": 5.242}, "structure_from_the_learned_potentials": {"cell_angstrom": [10.5, 10.5, 29.0], "elements": "O Si Si Si O O O Si O O O O O O O Si O O Si Si O O Si O O Si O O Si O Si O Si O Si O O O Si O O O O O Si Si O O O Si O O O O Si O O Si O O O O O Si O Si O Si Si Si O O O O Hf O O O Hf Hf O Hf O Hf Hf O O Hf O O O O Hf O O O O Hf Hf O O O Hf O O Hf O O O O Hf O Hf Hf O O Hf Hf Hf O O O O O O O O O Hf O O Hf Hf Hf Hf O O O O Hf O O O O O O O Tm O O Zr Zr Tm Zr O O O O Tm O O Zr O O Tm O", "tags": "0001010110010101001110110111000101111000000100001001010101111010110001011212121111122222121211121222222211212221121212112122121111212212112221111111111111111111111111", "positions_angstrom": [[7.743, 0.365, 5.593], [9.655, 6.299, 8.212], [7.18, 1.645, 6.468], [9.006, 6.718, 11.37], [1.966, 5.513, 5.795], [2.608, 3.731, 9.768], [10.245, 7.582, 7.427], [2.566, 9.513, 10.37], [9.945, 10.134, 10.101], [6.762, 8.245, 5.398], [7.498, 1.3, 8.046], [10.329, 2.013, 11.043], [8.402, 5.485, 7.561], [4.369, 4.733, 11.634], [0.429, 5.288, 8.133], [9.839, 1.592, 12.561], [3.124, 0.401, 6.819], [3.268, 7.054, 7.557], [1.134, 7.804, 12.567], [2.734, 4.631, 11.078], [6.402, 2.486, 13.29], [9.973, 4.476, 5.842], [4.401, 6.347, 11.113], [4.969, 7.434, 12.134], [5.882, 6.712, 7.386], [1.882, 5.246, 13.768], [8.432, 8.264, 11.479], [7.294, 10.154, 10.142], [1.796, 0.036, 7.689], [5.55, 1.588, 6.269], [4.544, 6.226, 8.144], [2.13, 6.792, 13.346], [3.195, 3.532, 8.236], [9.266, 6.558, 9.754], [5.782, 2.031, 16.27], [8.867, 2.486, 13.419], [3.409, 1.716, 13.248], [1.057, 1.199, 8.584], [6.973, 10.341, 8.595], [4.412, 6.795, 5.259], [4.245, 4.676, 7.762], [9.366, 8.758, 5.407], [4.045, 2.17, 8.344], [2.797, 6.213, 10.708], [7.913, 9.271, 5.988], [8.308, 4.665, 6.164], [7.144, 5.593, 5.36], [2.264, 9.379, 8.735], [4.816, 3.228, 15.809], [2.872, 6.86, 5.98], [5.365, 10.351, 8.237], [5.059, 6.479, 9.66], [7.734, 9.245, 7.636], [4.09, 9.542, 10.953], [6.051, 6.814, 5.774], [1.888, 0.423, 10.878], [7.751, 3.126, 6.138], [8.62, 9.767, 10.993], [10.436, 6.829, 12.134], [0.803, 9.027, 13.568], [0.554, 4.975, 14.631], [1.903, 3.441, 7.224], [1.838, 4.304, 12.37], [0.908, 4.65, 6.701], [1.755, 8.42, 11.206], [4.78, 9.063, 12.393], [0.64, 10.018, 6.718], [0.274, 8.526, 6.227], [4.538, 0.976, 7.387], [0.522, 0.884, 10.1], [1.712, 7.989, 5.589], [8.743, 0.284, 12.303], [2.934, 5.448, 16.987], [2.079, 5.803, 21.92], [10.129, 2.53, 19.547], [10.052, 2.308, 21.713], [8.971, 7.267, 15.304], [2.08, 9.304, 21.922], [4.92, 2.172, 19.556], [9.571, 6.17, 19.648], [9.232, 8.865, 17.502], [7.632, 4.111, 17.882], [3.005, 6.233, 19.384], [3.546, 9.302, 23.32], [6.21, 0.56, 22.218], [7.326, 2.311, 21.921], [4.798, 5.809, 21.736], [6.21, 7.558, 22.218], [1.329, 9.349, 18.302], [4.841, 0.556, 23.693], [3.268, 4.882, 14.481], [7.656, 4.06, 23.737], [10.125, 9.332, 19.486], [3.563, 1.168, 18.505], [0.824, 4.088, 20.128], [7.323, 9.309, 21.923], [0.578, 0.701, 19.925], [3.546, 2.302, 23.32], [8.803, 2.308, 23.301], [10.095, 7.558, 23.668], [7.654, 0.561, 23.736], [10.051, 5.807, 21.713], [3.545, 5.803, 23.318], [4.798, 9.308, 21.737], [8.564, 7.94, 19.909], [2.063, 7.438, 18.001], [2.398, 7.552, 23.736], [8.494, 0.064, 19.281], [2.398, 4.053, 23.736], [4.841, 7.554, 23.693], [0.966, 0.553, 22.201], [10.372, 0.541, 16.729], [10.118, 5.838, 16.149], [0.966, 4.053, 22.198], [1.136, 2.634, 18.041], [2.397, 0.552, 23.741], [1.823, 0.69, 17.674], [8.803, 5.807, 23.3], [2.113, 4.39, 18.502], [5.721, 7.354, 15.815], [10.096, 4.054, 23.669], [0.654, 7.52, 19.959], [10.093, 0.558, 23.668], [4.841, 4.056, 23.694], [6.116, 4.019, 20.073], [4.799, 2.31, 21.737], [5.999, 0.499, 20.129], [0.962, 7.434, 16.254], [6.879, 9.253, 19.595], [8.496, 4.5, 16.04], [2.08, 2.302, 21.922], [4.918, 5.677, 19.6], [0.965, 7.554, 22.198], [8.802, 9.307, 23.301], [4.753, 5.438, 15.92], [7.325, 5.808, 21.921], [3.72, 3.805, 19.444], [8.792, 2.377, 18.032], [7.656, 7.557, 23.735], [6.21, 4.059, 22.219], [10.051, 9.308, 21.713], [5.929, 5.019, 14.361], [8.224, 9.995, 15.275], [0.541, 1.15, 13.485], [8.325, 6.224, 17.873], [6.1, 2.351, 17.865], [3.666, 8.302, 17.465], [4.496, 9.19, 15.847], [6.638, 9.368, 17.614], [2.431, 0.046, 15.818], [7.194, 0.79, 13.895], [2.306, 0.308, 13.797], [7.811, 4.317, 13.816], [8.438, 0.504, 17.15], [8.173, 5.6, 12.137], [0.413, 5.664, 18.074], [3.739, 9.232, 13.65], [5.34, 0.615, 15.614], [4.564, 3.418, 13.512], [6.093, 9.871, 12.87], [5.794, 5.234, 17.704], [7.577, 7.734, 16.677], [8.792, 4.286, 19.556], [5.938, 7.455, 20.003], [10.34, 9.12, 15.543], [7.363, 1.943, 15.782]]}, "structure_after_r2SCAN": {"cell_angstrom": [10.5, 10.5, 29.0], "elements": "O Si Si Si O O O Si O O O O O O O Si O O Si Si O O Si O O Si O O Si O Si O Si O Si O O O Si O O O O O Si Si O O O Si O O O O Si O O Si O O O O O Si O Si O Si Si Si O O O O Hf O O O Hf Hf O Hf O Hf Hf O O Hf O O O O Hf O O O O Hf Hf O O O Hf O O Hf O O O O Hf O Hf Hf O O Hf Hf Hf O O O O O O O O O Hf O O Hf Hf Hf Hf O O O O Hf O O O O O O O Tm O O Zr Zr Tm Zr O O O O Tm O O Zr O O Tm O", "tags": "0001010110010101001110110111000101111000000100001001010101111010110001011212121111122222121211121222222211212221121212112122121111212212112221111111111111111111111111", "positions_angstrom": [[7.743, 0.365, 5.593], [9.655, 6.299, 8.212], [7.18, 1.645, 6.468], [8.91, 6.736, 11.314], [1.966, 5.513, 5.795], [2.538, 3.698, 9.716], [10.245, 7.582, 7.427], [2.486, 9.462, 10.354], [9.884, 10.143, 10.039], [6.762, 8.245, 5.398], [7.498, 1.3, 8.046], [10.29, 2.028, 10.984], [8.402, 5.485, 7.561], [4.22, 4.726, 11.551], [0.429, 5.288, 8.133], [9.75, 1.64, 12.495], [3.124, 0.401, 6.819], [3.268, 7.054, 7.557], [1.022, 7.779, 12.468], [2.603, 4.674, 10.962], [6.275, 2.537, 13.009], [9.973, 4.476, 5.842], [4.324, 6.331, 11.058], [4.864, 7.382, 12.123], [5.882, 6.712, 7.386], [1.68, 5.231, 13.605], [8.4, 8.291, 11.466], [7.242, 10.154, 10.139], [1.796, 0.036, 7.689], [5.55, 1.588, 6.269], [4.544, 6.226, 8.144], [2.031, 6.781, 13.246], [3.195, 3.532, 8.236], [9.24, 6.608, 9.719], [5.609, 2.111, 16.021], [8.764, 2.573, 13.265], [3.29, 1.643, 12.966], [1.057, 1.199, 8.584], [6.973, 10.341, 8.595], [4.412, 6.795, 5.259], [4.245, 4.676, 7.762], [9.366, 8.758, 5.407], [4.045, 2.17, 8.344], [2.74, 6.234, 10.544], [7.913, 9.271, 5.988], [8.308, 4.665, 6.164], [7.144, 5.593, 5.36], [2.264, 9.379, 8.735], [4.628, 3.292, 15.596], [2.872, 6.86, 5.98], [5.365, 10.351, 8.237], [5.068, 6.478, 9.651], [7.734, 9.245, 7.636], [4.001, 9.462, 10.914], [6.051, 6.814, 5.774], [1.801, 0.356, 10.899], [7.751, 3.126, 6.138], [8.583, 9.781, 10.962], [10.322, 6.775, 12.11], [0.69, 9.052, 13.391], [0.326, 4.99, 14.427], [1.903, 3.441, 7.224], [1.618, 4.353, 12.177], [0.908, 4.65, 6.701], [1.62, 8.344, 11.084], [4.684, 9.01, 12.354], [0.64, 10.018, 6.718], [0.274, 8.526, 6.227], [4.538, 0.976, 7.387], [0.478, 0.875, 10.078], [1.712, 7.989, 5.589], [8.675, 0.324, 12.235], [2.675, 5.575, 16.707], [1.799, 5.884, 21.603], [9.89, 2.626, 19.24], [9.772, 2.389, 21.397], [8.764, 7.361, 15.021], [1.8, 9.385, 21.606], [4.684, 2.246, 19.264], [9.305, 6.261, 19.356], [8.955, 8.943, 17.241], [7.379, 4.204, 17.645], [2.716, 6.268, 19.131], [3.266, 9.383, 23.004], [5.93, 0.64, 21.902], [7.045, 2.392, 21.604], [4.518, 5.89, 21.419], [5.93, 7.638, 21.902], [1.064, 9.407, 18.006], [4.561, 0.637, 23.376], [3.03, 4.76, 14.301], [7.376, 4.14, 23.42], [9.856, 9.412, 19.18], [3.346, 1.211, 18.236], [0.58, 4.172, 19.821], [7.043, 9.39, 21.607], [0.337, 0.782, 19.602], [3.266, 2.383, 23.004], [8.522, 2.389, 22.984], [9.815, 7.639, 23.351], [7.374, 0.642, 23.419], [9.771, 5.888, 21.396], [3.265, 5.884, 23.001], [4.517, 9.389, 21.42], [8.299, 8.028, 19.627], [1.819, 7.501, 17.753], [2.118, 7.633, 23.42], [8.22, 0.151, 18.99], [2.118, 4.134, 23.419], [4.561, 7.635, 23.377], [0.686, 0.634, 21.884], [10.133, 0.622, 16.522], [9.89, 5.92, 15.892], [0.686, 4.134, 21.882], [0.905, 2.712, 17.75], [2.117, 0.633, 23.424], [1.576, 0.766, 17.461], [8.522, 5.888, 22.984], [1.867, 4.466, 18.199], [5.489, 7.426, 15.562], [9.816, 4.135, 23.352], [0.389, 7.599, 19.65], [9.813, 0.638, 23.352], [4.561, 4.137, 23.378], [5.873, 4.108, 19.754], [4.518, 2.39, 21.421], [5.74, 0.566, 19.823], [0.719, 7.507, 16.002], [6.609, 9.322, 19.29], [8.255, 4.604, 15.802], [1.8, 2.382, 21.606], [4.641, 5.763, 19.289], [0.685, 7.635, 21.882], [8.522, 9.388, 22.984], [4.521, 5.524, 15.646], [7.045, 5.889, 21.605], [3.49, 3.872, 19.095], [8.558, 2.487, 17.748], [7.376, 7.638, 23.418], [5.93, 4.139, 21.902], [9.771, 9.388, 21.397], [5.694, 5.063, 14.12], [8.019, 10.078, 15.053], [0.408, 1.163, 13.46], [8.063, 6.33, 17.6], [5.918, 2.379, 17.614], [3.474, 8.328, 17.337], [4.376, 9.3, 15.799], [6.335, 9.448, 17.294], [2.272, 0.099, 15.646], [7.004, 0.84, 13.692], [2.185, 0.289, 13.623], [7.608, 4.335, 13.63], [8.202, 0.615, 16.898], [7.991, 5.629, 11.967], [0.15, 5.723, 17.794], [3.636, 9.213, 13.586], [5.182, 0.73, 15.297], [4.388, 3.36, 13.34], [6.0, 9.837, 12.741], [5.54, 5.306, 17.418], [7.357, 7.809, 16.362], [8.549, 4.378, 19.282], [5.673, 7.531, 19.692], [10.129, 9.226, 15.318], [7.182, 2.063, 15.514]]}, "notes_on_the_results": {"known_limit": "Where our DFT code holds a lanthanide's 4f shell in the core, it uses pslibrary's PAW files with an added f projector. That projector was set by agreement with VASP, so a repeat in VASP isn't wholly independent. "}, "run_times": ["melt and quench of 2 cells with the learned potential PET-MAD, 64 runs (166 atoms): 2,627 to 6,850 s each on 4 vCPUs (AMD EPYC, Intel Xeon).", "r²SCAN relaxation in our DFT code, 128 runs (166 atoms): 137 to 1,995 s each on 16 vCPUs (AMD EPYC, Intel Xeon).", "HSE06 single point in our DFT code, 4 runs (166 atoms): 693 to 1,357 s each on 16 vCPUs (AMD EPYC, Intel Xeon)."]}